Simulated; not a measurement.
{"formula": "C7H5O2Cl", "space_group": "P-1", "property": "relaxed structure and formation energy", "method": {"name": "r²SCAN+rVV10", "program": "dft", "known_error": "On molecular and organic crystals with hydrogen in our tests, none with a Hubbard U, it put 14 formation energies 0.1 eV per atom below their measured enthalpies, and made volumes 5% too small, on average. Its competing phases and elements may have used any of our builds. Put on one zero, their energies agreed within 0.13 meV per atom in nine of ten, but about one magnetic run in fifty ended in another state."}, "notes": ["The hull is built from a list of measured and predicted phases of these elements, in the same method. Most of those were relaxed by a learned potential and then loosely by DFT, which in a few left the potential's cell as it was.", "The formation energy leaves out zero-point energy, which matters with so much hydrogen.", "The cohesive energy is relative to free atoms, and not to free molecules.", "An organic compound can lie far above the hull and still keep, since its bonds change only over high barriers.", "A label such as C1 counts that element's sites, in the structure's order.", "The formation energy is relative to graphite, H₂ molecules, O₂ molecules and Cl₂ molecules.", "Our list of phases has no other structure of this formula, so none was compared.", "In a crystal of molecules, the gap in r²SCAN+rVV10 was typically 35 to 45% narrower than by G₀W₀ in our tests."], "values": {"formation_energy_eV_per_atom": -0.333, "energy_above_hull_meV_per_atom": 208, "cohesive_energy_eV_per_atom": 5.18, "band_gap_eV": 3.46, "gap_is_direct": true, "least_direct_gap_eV": 3.46, "density_g_per_cm3": 1.67, "volume_Å3_per_atom": 10.39, "magnetic_order": "none", "dimensions_of_bonding": 0, "is_polar": false, "nearest_neighbours_Å": {"H–O": 1.02, "C–H": 1.08, "C–O": 1.24, "C–C": 1.38, "C–Cl": 1.74}, "neighbours": {"C1, C2, C5 and C7": "1 H at 1.08 Å and 2 C at 1.38 to 1.40 Å (C–C–C 119 to 120°)", "C3": "2 C at 1.39 Å (122° apart) and 1 Cl at 1.74 Å", "C4": "3 C (2 at 1.40 and 1 at 1.47 Å)", "C6": "2 O at 1.24 and 1.31 Å (123° apart) and 1 C at 1.47 Å", "H1, H2, H4 and H5": "1 C at 1.08 Å", "H3": "1 O at 1.02 Å, facing 1 O at 1.56 Å (O–H···O 175°)", "O1": "1 H at 1.02 Å and 1 C at 1.31 Å", "O2": "1 C at 1.24 Å", "Cl": "1 C at 1.74 Å"}, "lowest_mixture_of_other_formulas": [{"formula": "C", "share_of_atoms": 0.467}, {"formula": "(H3O)Cl·2H2O", "space_group": "Cc", "share_of_atoms": 0.367, "formation_energy_eV_per_atom": -1.036, "structure_is_from": "the Materials Project"}, {"formula": "(H3O)Cl", "space_group": "R3m", "share_of_atoms": 0.167, "formation_energy_eV_per_atom": -0.969, "structure_is_from": "the Materials Project"}], "energy_above_that_mixture_meV_per_atom": 208}, "measured": ["Measured at 150 K: a = 3.802 Å, b = 6.161 Å, c = 14.208 Å, α = 92.42°, β = 94.72° and γ = 92.29° (Mukherjee and Desiraju, IUCrJ, 2014; COD 1513591). The relaxed volume is 5.9% smaller. In the measured cell, the relaxed fractional coordinates put every atom but H within 0.05 Å of its measured place, and every H within 0.21 Å. A measured place of H is often rough, above all where it was found with X-rays, which hardly see H and put it too near the atom that it is bonded to.", "Measured: volume 11.03 Å³/atom (150 K, diffraction).", "Measured: volume 11.37 Å³/atom (296 K, diffraction)."], "structure": {"cell": {"a": 3.7, "b": 5.996, "c": 14.122, "alpha": 91.7, "beta": 94.12, "gamma": 93.64}, "sites": [["C", "2i", 0.1022, 0.1782, 0.2427], ["C", "2i", 0.1671, 0.0363, 0.1675], ["C", "2i", 0.1901, 0.1129, 0.3345], ["C", "2i", 0.3204, 0.8331, 0.1842], ["C", "2i", 0.3399, 0.9102, 0.3531], ["C", "2i", 0.3982, 0.6846, 0.1044], ["C", "2i", 0.4065, 0.7709, 0.2772], ["H", "2i", 0.0189, 0.6648, 0.77], ["H", "2i", 0.1006, 0.0836, 0.0953], ["H", "2i", 0.3465, 0.6387, 0.9687], ["H", "2i", 0.4047, 0.8635, 0.4254], ["H", "2i", 0.4726, 0.3865, 0.7101], ["O", "2i", 0.2756, 0.7462, 0.0202], ["O", "2i", 0.432, 0.4847, 0.8836], ["Cl", "2i", 0.1067, 0.2892, 0.4291]], "relaxed_in": "r²SCAN+rVV10", "before_relaxation": {"source": "a measured one from the Crystallography Open Database", "space_group": "P-1", "cell": {"a": 3.802, "b": 6.161, "c": 14.208, "alpha": 92.42, "beta": 94.72, "gamma": 92.29}, "sites": [["C", "2i", 0.0982, 0.1731, 0.2422], ["C", "2i", 0.1651, 0.0329, 0.1674], ["C", "2i", 0.1838, 0.1112, 0.3337], ["C", "2i", 0.3183, 0.8338, 0.1845], ["C", "2i", 0.3338, 0.9131, 0.3527], ["C", "2i", 0.3973, 0.6861, 0.1046], ["C", "2i", 0.402, 0.775, 0.2773], ["H", "2i", 0.0021, 0.6941, 0.7688], ["H", "2i", 0.1079, 0.0714, 0.1055], ["H", "2i", 0.346, 0.66, 0.98], ["H", "2i", 0.3869, 0.8743, 0.4147], ["H", "2i", 0.4961, 0.3572, 0.7114], ["O", "2i", 0.2824, 0.7439, 0.0208], ["O", "2i", 0.4371, 0.4811, 0.8817], ["Cl", "2i", 0.1, 0.287, 0.4279]]}}, "notes_on_the_results": {"notes": ["DFT reaches this structure both by itself and after a learned potential has taken the relaxation's first steps. No distortion of lower symmetry was looked for, except any that an order of spins or orbitals brings, so the crystal may be unstable against one.", "Its volume ends 6% smaller than in the measured structure from which it began. The calculation leaves out thermal and zero-point expansion.", "The strongest bonds, judged by their lengths, form separate C₇H₅O₂Cl groups, and the shortest contact between those is H–O at 1.56 Å. Between atoms other than H it is O–O at 2.57 Å.", "No moments survive from a start with parallel spins.", "The band gap is direct, at the zone-boundary point k = (0, 0.5, 0). The valence bands are as high at the zone-boundary point k = (0, 0.5, −0.5), to within 0.01 eV. Here k is in the reciprocal axes of the conventional cell."]}, "run_times": {"relaxation_and_ground_state": ["The learned potential PET-MAD, first guess at the structure, which DFT may not use (30 atoms): 17 s on 4 vCPUs (Intel Xeon).", "r²SCAN+rVV10 single point, 2 runs (30 atoms, 30 k-points, spin-polarised): 5 to 12 s each on 16 vCPUs.", "r²SCAN+rVV10 relaxation, 5 runs (30 atoms): from 6 s (30 k-points, 2 steps) to 16 s (128 k-points, 2 steps) on 16 vCPUs, summing to 52 s.", "r²SCAN+rVV10 single point with band energies, 2 runs (30 atoms, 30 k-points): 12 s (bands at 46 k-points) and 25 s (bands at 121 k-points) on 16 vCPUs (Intel Xeon).", "Together these used 29 vCPU-minutes."]}}